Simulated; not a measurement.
{"property": "hyperfine couplings of a paramagnetic defect, as ESR and ENDOR would see them", "host": "α-Al₂O₃", "formula": "Al2O3", "defect": "a vacancy of Al", "symbol": "v_Al", "charge": -1, "spin_S": "1", "method": "Every coupling is calculated by DFT, and not measured, in the plane-wave PAW program VASP 6.6.1 (a patched build), with the tensors as in Szász, Hornos, Marsman and Gali (Phys. Rev. B 88, 075202). Each is under its method's name: the screened hybrid HSE06; DD-PBE0, an unscreened hybrid with a share of 1/ε∞ = 0.322 of exact exchange (with ε∞ from r²SCAN in our DFT code); the meta-GGA r²SCAN; or the GGA PBEsol. With less exact exchange a trapped carrier tends to spread further. The cell has 190 sites, on r²SCAN's lattice from our DFT code, with the Γ point alone, a cutoff of 400 eV and the PAW files Al_GW and O. The starting structure and the spin came from an earlier search over sites, shapes and spins, in r²SCAN and HSE06 in our DFT code. HSE06 relaxed it at that spin, aiming at forces under 0.05 eV/Å. Each method was then made self-consistent at that one structure and spin, from HSE06's orbitals. The contact term includes VASP's perturbative term for the core's polarisation at O, which VASP finds with a GGA's potential in every method. It leaves out the frozen core's polarisation at Al. No zero-field splitting is given, since this method can't give one for spins on heavier atoms or on separate anions. The calculation is scalar-relativistic, with no spin–orbit coupling, and so has no g shift and no orbital term. It has no vibrations either. Nuclear spins, moments and abundances are from EasySpin's table, after Stone (IAEA INDC(NDS)-0658 and 0650).", "lab_check": "For nuclei other than transition-metal guests' own, the method passed its check against 73 measured couplings of 45 centres: HSE06's median error in a coupling's size was 7%, with 65 within 30%. DD-PBE0's was 7%, r²SCAN's 10% and PBEsol's 19%. HSE06's median error in 16 measured quadrupole couplings' sizes was 8%, and 58 of 71 centres had the point group of their source's model. Signs weren't checked, and many of the measured values were read from abstracts or from others' tables. Another 8 measured centres have no finished calculation.", "known_error": "In tests in HSE06 on a few centres, the largest coupling of the atom with the most spin changed by up to 7% in a cell twice as large (5 centres, in SiC, AlN, Si₃N₄ and HfO₂), by up to 3% with a higher cutoff and finer grids (9 centres), and by under 1% when relaxed further (10). In the first two of those tests, weaker couplings changed by up to 11% and 6%. All of those were at the Γ point. For five more centres in smaller cells of InGaZnO₄, In₂O₃ and ZnO, three of them at a mean-value point, the higher cutoff and finer grids changed none by over 4%. In narrower gaps the spin reaches further, and the errors are larger: for Se⁺ in Si, in PBEsol, 512 sites on a mesh changed the nearest Si's coupling by about 20%, and a weaker one by over a factor of two. Each PAW file was tested on a few small radicals or free ions, against all-electron X2C in PySCF in the same functional, with the coupling's operator by our own code. Each isotope below has VASP's error in a for the worst test with s-like spin, and for the worst with pure p or d spin, whose a comes from polarisation alone, where there was such a test. Those errors are percentages of the all-electron HSE06 value, and a positive one lies on the side away from zero. With p or d spin, much of r²SCAN's and PBEsol's difference from HSE06 in a is this error in the core's treatment, so b and the atoms' spins compare the functionals more fairly. The field gradients weren't tested in that way. Quadrupole couplings of B, Zn, Ga, Ge and In may be somewhat off. Searching 61 defects again, with three times the random moves, found a lower state at 7 of their 183 stable charges (4%).", "definitions": "Couplings are for H = S·A·I, with the state's whole spin S, and include the sign of the isotope's magnetic moment. The isotropic part a is the contact term. The axial part b is half of the dipolar principal value of largest size, so an axial tensor has a + 2b along its axis and a − b across it. At g = 2, 28.0 MHz splits a line by 1 mT. Vzz is the electric field gradient's principal value of largest size, and η is |Vxx − Vyy|/|Vzz|. In the methods other than HSE06, b and Vzz are from the principal values whose axes lie nearest to HSE06's. An atom's spin is the net spin, in electrons, of all the space that is nearer to it than to any other atom, so a vacancy's is shared among its neighbours. The parts by angular momentum are those within its PAW sphere, which misses much of a diffuse orbital and can take in some of a neighbour's. Places are in Å from the defect's middle. They and the axes are in the Cartesian frame of the primitive cell below. A small v is a vacancy.", "notes": ["The quadrupole coupling of Al may be somewhat too small, through its PAW file."], "structure_in_HSE06": {"in_words": "A 6-fold site of Al is empty.", "atoms_as_element_x_y_z_spin": ["O -0.75 1.59 0.90 0.05", "O 1.87 -0.12 0.86 0.79", "O -1.04 -1.56 0.86 0.79", "O 0.76 -1.35 -1.42 0.02", "O 0.79 1.32 -1.44 0.01", "O -1.55 0.00 -1.45 0.01", "Al 0.00 0.00 -2.45 0.00"]}, "spin_on_all_atoms_by_element": {"HSE06": {"Al": -0.03, "O": 2.03}, "DD-PBE0": {"Al": -0.03, "O": 2.03}, "r²SCAN": {"Al": -0.03, "O": 2.03}, "PBEsol": {"Al": -0.01, "O": 2.01}}, "isotopes": {"¹⁷O": {"I": "5/2", "γ/2π_MHz/T": -5.774, "Q_barn": -0.0256, "natural_abundance_percent": 0.038, "tests_on_radicals": {"with s-like spin": {"all_electron_a_in_HSE06_MHz": -275, "VASP's_error_percent": {"HSE06": 3, "r²SCAN": 15, "PBEsol": 6}}, "with pure p spin": {"all_electron_a_in_HSE06_MHz": -58.8, "VASP's_error_percent": {"HSE06": 5, "r²SCAN": 69, "PBEsol": 19}}, "VASP's_error_in_b_in_HSE06_percent": 2}}, "²⁷Al": {"I": "5/2", "γ/2π_MHz/T": 11.103, "Q_barn": 0.1466, "natural_abundance_percent": 100.0, "tests_on_radicals": {"with s-like spin": {"all_electron_a_in_HSE06_MHz": 640, "VASP's_error_percent": {"HSE06": -1, "r²SCAN": -5, "PBEsol": 0}}, "with pure p spin": {"all_electron_a_in_HSE06_MHz": -118, "VASP's_error_percent": {"HSE06": 4, "r²SCAN": 11, "PBEsol": -4}}, "VASP's_error_in_b_in_HSE06_percent": 0}}}, "about_the_shells": "No symmetry was imposed on the runs. The approximate point group has those of the crystal's operations that keep the nearby atoms within 0.07 Å (0.2 Å in a flexible network, if its bonds match), and the main spins and their couplings within 15%, in HSE06 or on a mesh if one was run. Spins and tensors are averaged over it, since the supercell and its k-point often have less symmetry than the defect. Where they split like nuclei by more than that, the group found is too low. A shell is the nuclei of one element that lie about as far from the defect's middle and whose principal values match within about 5% of the largest, by symmetry or by chance. Its values are their mean, and its place, neighbours and axis are those of one of them. Only the defect's own atoms, those with the most spin and the most strongly coupled are given, and none that lies nearly as close to the defect's image in the next cell. The values are for one frozen structure, whose spin can be gathered on fewer atoms than ESR finds. A real centre that hops or tunnels between like distortions shows their average, and one on another of the host's sites may differ.", "approximate_point_group": "C1", "shells": [{"nucleus": "¹⁷O", "count": 2, "role": "the one with the most spin in HSE06", "place_Å": "1.87 -0.12 0.86", "neighbours": "3 Al at 1.87 to 1.94 Å", "spin_on_each_atom": {"HSE06": 0.789, "DD-PBE0": 0.827, "r²SCAN": 0.694, "PBEsol": 0.574}, "spin_in_its_sphere_in_HSE06": {"s": 0.012, "p": 0.646}, "isotropic_a_MHz": {"HSE06": -26.1, "DD-PBE0": -29.2, "r²SCAN": -45.8, "PBEsol": -14.0}, "core's_part_of_a_in_HSE06_MHz": 51.4, "axial_b_MHz": {"HSE06": -61.3, "DD-PBE0": -63.9, "r²SCAN": -54.7, "PBEsol": -44.2}, "principal_values_in_HSE06_MHz": [-149, 35.3, 35.1], "axis_of_b_in_HSE06": "0.99 -0.14 0.00", "quadrupole_coupling_eQVzz/h_MHz": {"HSE06": -13.1, "DD-PBE0": -13.9, "r²SCAN": -11.2, "PBEsol": -8.34}, "η_in_HSE06": 0.22}, {"nucleus": "¹⁷O", "count": 2, "place_Å": "-3.07 -2.63 0.85", "from_the_nearest_atom_with_the_most_spin_Å": 2.3, "neighbours": "4 Al at 1.85 to 2.08 Å", "spin_on_each_atom": {"HSE06": 0.126, "DD-PBE0": 0.115, "r²SCAN": 0.13, "PBEsol": 0.134}, "spin_in_its_sphere_in_HSE06": {"s": 0.005, "p": 0.112}, "isotropic_a_MHz": {"HSE06": -16.0, "DD-PBE0": -17.2, "r²SCAN": -17.5, "PBEsol": -11.1}, "core's_part_of_a_in_HSE06_MHz": 9.03, "axial_b_MHz": {"HSE06": -11.1, "DD-PBE0": -10.3, "r²SCAN": -11.3, "PBEsol": -11.0}, "principal_values_in_HSE06_MHz": [-38.2, -4.95, -4.85], "axis_of_b_in_HSE06": "0.89 0.45 0.10", "quadrupole_coupling_eQVzz/h_MHz": {"HSE06": 3.32, "DD-PBE0": 3.22, "r²SCAN": 3.19, "PBEsol": 3.1}, "η_in_HSE06": 0.64}, {"nucleus": "¹⁷O", "count": 1, "place_Å": "-0.75 1.59 0.90", "from_the_nearest_atom_with_the_most_spin_Å": 3.12, "neighbours": "3 Al at 1.77 to 1.84 Å", "spin_on_each_atom": {"HSE06": 0.046, "DD-PBE0": 0.03, "r²SCAN": 0.107, "PBEsol": 0.145}, "spin_in_its_sphere_in_HSE06": {"s": 0.002, "p": 0.042}, "isotropic_a_MHz": {"HSE06": -4.87, "DD-PBE0": -4.05, "r²SCAN": -9.86, "PBEsol": -7.16}, "core's_part_of_a_in_HSE06_MHz": 3.29, "axial_b_MHz": {"HSE06": -3.99, "DD-PBE0": -2.68, "r²SCAN": -8.61, "PBEsol": -11.1}, "principal_values_in_HSE06_MHz": [-12.8, -1.12, -0.65], "axis_of_b_in_HSE06": "-0.45 0.89 -0.04", "quadrupole_coupling_eQVzz/h_MHz": {"HSE06": -1.86, "DD-PBE0": -2.03, "r²SCAN": -1.17, "PBEsol": -0.92}, "η_in_HSE06": 0.93}, {"nucleus": "²⁷Al", "count": 1, "place_Å": "2.40 -1.40 2.20", "from_the_nearest_atom_with_the_most_spin_Å": 1.93, "neighbours": "6 O at 1.83 to 1.99 Å", "spin_on_each_atom": {"HSE06": -0.006, "DD-PBE0": -0.007, "r²SCAN": -0.005, "PBEsol": -0.003}, "spin_in_its_sphere_in_HSE06": {"s": -0.003, "p": -0.004, "d": -0.001}, "isotropic_a_MHz": {"HSE06": -12.0, "DD-PBE0": -12.3, "r²SCAN": -10.4, "PBEsol": -8.86}, "axial_b_MHz": {"HSE06": 0.66, "DD-PBE0": 0.69, "r²SCAN": 0.55, "PBEsol": 0.46}, "principal_values_in_HSE06_MHz": [-12.8, -12.5, -10.7], "axis_of_b_in_HSE06": "0.58 -0.58 0.57", "quadrupole_coupling_eQVzz/h_MHz": {"HSE06": 3.06, "DD-PBE0": 3.08, "r²SCAN": 3.01, "PBEsol": 3.17}, "η_in_HSE06": 0.58}, {"nucleus": "²⁷Al", "count": 1, "place_Å": "-2.41 -1.37 2.21", "from_the_nearest_atom_with_the_most_spin_Å": 1.93, "neighbours": "6 O at 1.82 to 1.97 Å", "spin_on_each_atom": {"HSE06": -0.006, "DD-PBE0": -0.007, "r²SCAN": -0.005, "PBEsol": -0.003}, "spin_in_its_sphere_in_HSE06": {"s": -0.003, "p": -0.004, "d": -0.001}, "isotropic_a_MHz": {"HSE06": -11.4, "DD-PBE0": -11.7, "r²SCAN": -9.96, "PBEsol": -8.56}, "axial_b_MHz": {"HSE06": 0.65, "DD-PBE0": 0.69, "r²SCAN": 0.54, "PBEsol": 0.45}, "principal_values_in_HSE06_MHz": [-12.1, -12.1, -10.1], "axis_of_b_in_HSE06": "0.83 0.10 -0.55", "quadrupole_coupling_eQVzz/h_MHz": {"HSE06": 3.09, "DD-PBE0": 3.1, "r²SCAN": 3.05, "PBEsol": 3.24}, "η_in_HSE06": 0.53}, {"nucleus": "²⁷Al", "count": 2, "place_Å": "0.04 -2.81 1.72", "from_the_nearest_atom_with_the_most_spin_Å": 1.87, "neighbours": "6 O at 1.84 to 1.99 Å", "spin_on_each_atom": {"HSE06": -0.004, "DD-PBE0": -0.004, "r²SCAN": -0.005, "PBEsol": -0.003}, "spin_in_its_sphere_in_HSE06": {"s": -0.002, "p": -0.004}, "isotropic_a_MHz": {"HSE06": -9.9, "DD-PBE0": -10.2, "r²SCAN": -9.5, "PBEsol": -7.98}, "axial_b_MHz": {"HSE06": 0.65, "DD-PBE0": 0.67, "r²SCAN": 0.51, "PBEsol": 0.45}, "principal_values_in_HSE06_MHz": [-10.7, -10.4, -8.61], "axis_of_b_in_HSE06": "-0.55 0.71 -0.44", "quadrupole_coupling_eQVzz/h_MHz": {"HSE06": -2.12, "DD-PBE0": -2.19, "r²SCAN": -1.9, "PBEsol": -1.94}, "η_in_HSE06": 0.42}, {"nucleus": "²⁷Al", "count": 2, "place_Å": "2.28 -1.37 -0.56", "from_the_nearest_atom_with_the_most_spin_Å": 1.94, "neighbours": "6 O at 1.76 to 2.08 Å", "spin_on_each_atom": {"HSE06": -0.006, "DD-PBE0": -0.006, "r²SCAN": -0.006, "PBEsol": -0.004}, "spin_in_its_sphere_in_HSE06": {"s": -0.002, "p": -0.003, "d": -0.001}, "isotropic_a_MHz": {"HSE06": -7.7, "DD-PBE0": -7.75, "r²SCAN": -7.54, "PBEsol": -7.43}, "axial_b_MHz": {"HSE06": 0.66, "DD-PBE0": 0.69, "r²SCAN": 0.53, "PBEsol": 0.44}, "principal_values_in_HSE06_MHz": [-8.46, -8.25, -6.38], "axis_of_b_in_HSE06": "-0.39 0.55 0.74", "quadrupole_coupling_eQVzz/h_MHz": {"HSE06": -5.88, "DD-PBE0": -6.08, "r²SCAN": -5.28, "PBEsol": -4.84}, "η_in_HSE06": 0.4}, {"nucleus": "¹⁷O", "count": 1, "place_Å": "0.76 -1.35 -1.42", "from_the_nearest_atom_with_the_most_spin_Å": 2.82, "neighbours": "3 Al at 1.76 to 1.86 Å", "spin_on_each_atom": {"HSE06": 0.021, "DD-PBE0": 0.014, "r²SCAN": 0.053, "PBEsol": 0.09}, "spin_in_its_sphere_in_HSE06": {"s": 0.001, "p": 0.019}, "isotropic_a_MHz": {"HSE06": -1.42, "DD-PBE0": -1.25, "r²SCAN": -3.49, "PBEsol": -2.66}, "core's_part_of_a_in_HSE06_MHz": 1.56, "axial_b_MHz": {"HSE06": -1.97, "DD-PBE0": -1.44, "r²SCAN": -4.43, "PBEsol": -6.99}, "principal_values_in_HSE06_MHz": [-5.36, 0.79, 0.32], "axis_of_b_in_HSE06": "-0.42 0.18 0.89", "quadrupole_coupling_eQVzz/h_MHz": {"HSE06": 2.82, "DD-PBE0": 2.95, "r²SCAN": 2.05, "PBEsol": 1.37}, "η_in_HSE06": 0.64}], "agreement_between_methods": {"about": "Each is against HSE06. The overlap is 1 − Σ|s − s′|/Σ(|s| + |s′|) over all atoms, and is 1 where their spins are the same. The counts and the mean are over the shells above that have a principal value of 5 MHz or more in HSE06, and the mean is of the changes' sizes, in the principal value whose axis lies nearest to that of HSE06's largest.", "DD-PBE0": {"overlap_of_the_atoms'_spins": 0.96, "shells_with_the_same_sign_of_a": "8 of 8", "same_strongest_shell": true, "mean_change_in_the_largest_principal_value_percent": 8}, "r²SCAN": {"overlap_of_the_atoms'_spins": 0.91, "shells_with_the_same_sign_of_a": "8 of 8", "same_strongest_shell": true, "mean_change_in_the_largest_principal_value_percent": 36}, "PBEsol": {"overlap_of_the_atoms'_spins": 0.79, "shells_with_the_same_sign_of_a": "8 of 8", "same_strongest_shell": true, "mean_change_in_the_largest_principal_value_percent": 58}}, "host_crystal": {"space_group": "R-3c", "primitive_cell_Å": ["-4.7596 0.0000 0.0000", "2.3798 -4.1219 0.0000", "-2.3798 1.3740 4.3321"], "supercell_matrix": [[-2, -3, -1], [0, 2, -1], [3, 0, -1]], "nearest_image_Å": 12.7}, "run_times": ["a rough start in PBEsol or PBEsol+U, an HSE06 relaxation, and the couplings in HSE06 and then in the three other methods, in VASP (189 atoms): 3,783 s on 16 vCPUs (AMD EPYC)."]}